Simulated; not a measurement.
{"formula": "Zr5TiRu4", "space_group": "P4/mmm", "property": "Mössbauer parameters", "of": {"nucleus": "99Ru"}, "method": {"name": "r²SCAN", "program": "dft", "known_error": "In our tests its isomer shifts missed 11 measured ones by 0.06 mm/s on average, of a range of 1.9."}, "notes": ["The parameters are for atoms at rest. Velocities are for the γ ray of 89.4 keV. The coupling is eQVzz, for the excited level's tabulated quadrupole moment Q of +231 mb (Stone, IAEA, INDC(NDS)-0833, 2021). A site's number counts its element's sites in the structure's order.", "The hyperfine field rests on the calculated magnetic order, leaves out its orbital and dipolar parts, which can be as large, and isn't given as a value. In our tests on two oxides, with parallel spins, it was 0.9 and 2.9 times the measured one.", "The isomer shift is against Ru metal, from the density at the nucleus by a straight line that is fitted to the measured shifts of 11 sites. Four of those are complex ions, which we calculated in salts of our own choice. We haven't compared this nucleus's calculated couplings with measured ones.", "The gradients are those of the magnetic state, whose order, uneven filling of the orbitals or slight distortion can give a site a gradient or an asymmetry that the structure's symmetry forbids.", "The remaining notes are on the crystal's structure and ground state.", "r²SCAN can give a metal moments that are too large, or that the real one lacks, and can choose the wrong order."], "values": {"sites": {"Ru1": {"isomer_shift_mm_per_s": -0.05, "quadrupole_coupling_mm_per_s": -0.07, "Vzz_1e21_V_per_m2": -0.96, "asymmetry": 0, "Vzz_axis": "along c", "contact_hyperfine_field_T": null}, "Ru2": {"isomer_shift_mm_per_s": -0.04, "quadrupole_coupling_mm_per_s": -0.17, "Vzz_1e21_V_per_m2": -2.19, "asymmetry": 0, "Vzz_axis": "along c", "contact_hyperfine_field_T": null}}, "mean_isomer_shift_mm_per_s": -0.04}, "structure": {"cell": {"a": 3.272, "c": 16.732}, "sites": [["Zr", "1a", 0, 0, 0], ["Zr", "2g", 0, 0, 0.195], ["Zr", "2g", 0, 0, 0.3892], ["Ti", "1d", 0.5, 0.5, 0.5], ["Ru", "2h", 0.5, 0.5, 0.0973], ["Ru", "2h", 0.5, 0.5, 0.2914]], "relaxed_in": "r²SCAN", "starting_structure": "a calculated one from the Alexandria database"}, "ground_state": {"method": "r²SCAN", "program": "dft", "energy_above_hull_meV_per_atom": 35, "magnetic_order": "antiferromagnetic"}, "notes_on_the_results": {"notes": ["At Ru1 the calculation gives a contact hyperfine field of size 0.3 T.", "At Ru2 the calculation gives a contact hyperfine field of size 7.8 T.", "By Löwdin's projections, Ru1's d orbitals hold 7.43 electrons, and dxy + dx²−y² − (dxz + dyz)/2 − dz² is −0.02, with z along the axis of Vzz; Ru2's d orbitals hold 7.43 electrons, and dxy + dx²−y² − (dxz + dyz)/2 − dz² is 0.00, with z along the axis of Vzz. These counts move charge from anions to cations, so they compare only between sites with like neighbours, and to about 0.03 electron. A positive imbalance makes Vzz more positive, but uneven p orbitals, which aren't counted, often outweigh it."]}, "run_times": {"this_property": ["r²SCAN single point with electric field gradients, 2 runs (20 atoms, spin-polarised): 49 s (256 k-points) and 81 s (512 k-points) on 16 vCPUs (AMD EPYC).", "r²SCAN single point (20 atoms, 512 k-points, spin-polarised): 1.8 min on 16 vCPUs (AMD EPYC).", "Together these used 63 vCPU-minutes."]}}